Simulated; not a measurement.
{"formula": "SrTiV2O8", "space_group": "C2/m", "property": "phonon spectrum", "method": {"name": "harmonic phonons by finite displacements in r²SCAN", "program": "Our DFT code for the forces and phonopy 4.13 for the interpolation, with our own scripts for the force constants and sums", "known_error": "In our tests of r²SCAN, 11 of 136 crystals with a measured structure had an imaginary mode, and in 7 crystals whose lowest mode was at 20i to 73i cm⁻¹, VASP's lay within 9 cm⁻¹ of it."}, "notes": ["The force constants are from frozen waves at 6 distinct wavevectors, on a superlattice that is at least 10 Å across.", "The LO–TO splitting is from Born charges and ε∞ found by perturbation theory in our DFT code with r²SCAN.", "The optical frequencies at Γ are without the shift of the longitudinal modes.", "The zone's boundary is listed only where a wave doubles the cell.", "The dispersion's lines are in the reciprocal axes of the conventional cell, and run from Γ up to the wave that doubles the primitive cell. A point with * is interpolated, which is least sure for the lowest branches, and can make a real mode imaginary. At ζ = 0 the longitudinal modes have their shift for that direction.", "A negative frequency is an imaginary one.", "Wavevectors q are in the reciprocal axes of the conventional cell.", "The remaining notes are on the crystal's structure and ground state.", "In our tests on thirteen oxides of pentavalent V, the gap in r²SCAN was from 13% narrower than the measured one to 30% wider, and more often wider."], "caution": "Some of these results are doubtful; see the notes after them.", "values": {"has_imaginary_modes": true, "most_imaginary_frequency_cm-1": -49, "most_imaginary_at": "q = (1, 0, 1/2)", "highest_frequency_cm-1": 1006, "optical_frequencies_at_gamma_cm-1": [33, 92, 123, 132, 133, 138, 174, 189, 205, 213, 226, 241, 256, 312, 327, 327, 359, 370, 385, 391, 394, 419, 420, 439, 453, 687, 694, 737, 748, 838, 937, 939, 968], "highest_longitudinal_frequency_at_gamma_cm-1": 995, "frequencies_at_zone_boundary_cm-1": {"q = (1, 0, 1/2)": [-49, 54, 78, 114, 117, 141, 146, 153, 161, 175, 193, 203, 207, 247, 253, 264, 278, 298, 317, 330, 350, 360, 398, 416, 425, 429, 461, 485, 700, 712, 779, 849, 872, 933, 939, 988], "q = (0, 0, 1/2)": [-45, 55, 75, 76, 88, 106, 123, 147, 173, 181, 189, 194, 206, 229, 229, 262, 317, 320, 332, 364, 366, 382, 394, 396, 415, 425, 448, 500, 689, 692, 741, 745, 922, 938, 971, 978], "q = (1/2, 1/2, 0)": [-20, 64, 72, 103, 111, 112, 141, 153, 178, 187, 204, 218, 224, 239, 269, 277, 293, 305, 313, 319, 340, 343, 385, 406, 426, 429, 463, 495, 724, 724, 749, 849, 871, 935, 944, 978], "q = (1, 0, 0)": [23, 29, 100, 100, 111, 112, 127, 160, 167, 174, 190, 201, 213, 257, 259, 264, 285, 295, 311, 338, 339, 370, 397, 409, 417, 434, 448, 505, 698, 714, 776, 859, 864, 917, 949, 996], "q = (1/2, 1/2, 1/2)": [56, 69, 78, 99, 114, 139, 140, 153, 174, 177, 200, 211, 230, 245, 264, 274, 293, 300, 313, 322, 346, 350, 390, 409, 428, 429, 448, 484, 721, 725, 760, 848, 852, 931, 956, 975]}, "dispersion_cm-1": {"(ζ, 0, 0)": {"ζ = 0": [0, 0, 0, 33, 93, 123, 132, 134, 138, 174, 189, 205, 213, 241, 256, 293, 312, 327, 339, 365, 370, 385, 394, 419, 420, 438, 453, 508, 687, 694, 748, 830, 881, 939, 968, 995], "ζ = 1/3*": [-17, 24, 41, 43, 92, 128, 131, 135, 147, 172, 186, 210, 216, 238, 261, 276, 308, 319, 338, 346, 375, 379, 394, 419, 425, 427, 453, 507, 687, 702, 756, 838, 880, 927, 959, 1004], "ζ = 1/2*": [-10, 46, 50, 59, 90, 127, 128, 140, 159, 173, 184, 215, 216, 242, 261, 263, 304, 313, 324, 342, 365, 374, 398, 418, 419, 428, 455, 505, 689, 707, 763, 846, 877, 921, 955, 1005], "ζ = 1": [23, 29, 100, 100, 111, 112, 127, 160, 167, 174, 190, 201, 213, 257, 259, 264, 285, 295, 311, 338, 339, 370, 397, 409, 417, 434, 448, 505, 698, 714, 776, 859, 864, 917, 949, 996]}, "(0, ζ, 0)": {"ζ = 0": [0, 0, 0, 37, 92, 123, 132, 133, 148, 174, 189, 205, 215, 226, 241, 309, 327, 327, 359, 370, 373, 385, 391, 394, 419, 439, 453, 481, 694, 737, 748, 838, 906, 937, 939, 968], "ζ = 1/2*": [-26, 59, 93, 97, 109, 132, 140, 153, 170, 187, 207, 218, 221, 244, 266, 287, 297, 302, 317, 331, 346, 351, 376, 410, 424, 430, 438, 495, 708, 746, 756, 839, 878, 932, 944, 971], "ζ = 2/3*": [-48, 51, 97, 97, 114, 136, 144, 149, 187, 190, 200, 201, 232, 233, 272, 273, 301, 309, 311, 330, 333, 352, 389, 410, 417, 429, 435, 500, 704, 738, 766, 846, 868, 930, 938, 982], "ζ = 1": [23, 29, 100, 100, 111, 112, 127, 160, 167, 174, 190, 201, 213, 257, 259, 264, 285, 295, 311, 338, 339, 370, 397, 409, 417, 434, 448, 505, 698, 714, 776, 859, 864, 917, 949, 996]}, "(0, 0, ζ)": {"ζ = 0": [0, 0, 0, 33, 94, 123, 132, 138, 152, 174, 189, 213, 224, 227, 241, 256, 312, 327, 327, 360, 370, 385, 394, 394, 419, 420, 453, 497, 687, 694, 738, 748, 921, 939, 968, 980], "ζ = 1/4*": [-25, 33, 47, 61, 88, 122, 122, 143, 160, 177, 187, 209, 215, 227, 235, 260, 316, 322, 330, 362, 369, 384, 394, 395, 416, 423, 450, 499, 688, 693, 739, 747, 921, 939, 969, 979], "ζ = 1/2": [-45, 55, 75, 76, 88, 106, 123, 147, 173, 181, 189, 194, 206, 229, 229, 262, 317, 320, 332, 364, 366, 382, 394, 396, 415, 425, 448, 500, 689, 692, 741, 745, 922, 938, 971, 978]}}, "density_of_states": {"bin_width_cm-1": 100, "percent_of_modes": [9, 20, 16, 18, 13, 0, 1, 8, 5, 9, 0], "percent_imaginary": 1.0}, "mean_frequency_cm-1": null, "zero_point_energy_meV_per_atom": null, "vibrational_entropy_J_per_K_mol_atoms": null, "isochoric_heat_capacity_J_per_K_mol_atoms": null}, "structure": {"cell": {"a": 8.569, "b": 5.608, "c": 7.175, "beta": 91.98}, "sites": [["Sr", "2a", 0, 0, 0], ["Ti", "2c", 0, 0, 0.5], ["V", "4i", 0.367, 0, 0.7182], ["O", "4i", 0.2213, 0, 0.5523], ["O", "4i", 0.2962, 0, 0.9287], ["O", "8j", 0.022, 0.2403, 0.3037]], "relaxed_in": "r²SCAN", "starting_structure": "a calculated one, made by putting other elements into a structure from the Materials Project or the Crystallography Open Database and relaxing it with the learned potential PET-OMat"}, "ground_state": {"method": "r²SCAN", "program": "our DFT code", "energy_above_hull_meV_per_atom": 5, "magnetic_order": "none"}, "notes_on_the_results": {"notes": ["There are imaginary modes at 3 of the 6 wavevectors that were calculated. The lowest calculated mode is 49i cm⁻¹ at q = (1, 0, 1/2). It has 67% of its kinetic energy on Sr and 29% on O, and moves the atoms mostly along b. Sr moves furthest. So the crystal would distort at 0 K, unless zero-point motion prevents it. Heat can make such a structure stable, which harmonic phonons can't show.", "The sums over the modes don't count as values, since they need every mode to be real. With every imaginary mode, which is 1.0% of all, taken as a real one of the same size, the sums over the zone give a mean frequency of 385 cm⁻¹, a zero-point energy of 71.5 meV per atom, and at 298 K an entropy of 21.2 and a heat capacity of 18.4 J/(K·mol of atoms). The lowest gap in the spectrum runs from 516 to 686 cm⁻¹.", "The remaining notes are on the crystal's structure and ground state.", "The crystal lies 5 meV per atom above another structure of this formula, one built by analogy with a form of SrTiP₂O₈, in space group C2/c."]}, "run_times": {"this_property": ["Our DFT code, r²SCAN single point, 27 runs (12 atoms, 128 k-points): 15 to 29 s each on 4 vCPUs (AMD EPYC), summing to 12 min.", "Our DFT code, r²SCAN single point, 74 runs (24 atoms, 64 k-points): 11 to 20 s each on 16 vCPUs, summing to 19 min.", "Our DFT code, r²SCAN DFPT permittivity and Born charges with their ground state (12 atoms, 96 k-points, further k-points of its own for the field's response): 9 s on 16 vCPUs (AMD EPYC).", "phonopy, phonon spectrum and thermal properties from given force constants (12 atoms): 3 s on 4 vCPUs (AMD EPYC).", "phonopy, phonon density of states from given force constants (12 atoms): 2 s on 4 vCPUs (AMD EPYC).", "phonopy, phonon dispersion from given force constants (12 atoms): 1 s on 4 vCPUs (AMD EPYC).", "Together these used 5.9 vCPU-hours."]}}